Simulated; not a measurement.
{"formula": "LaNi3Ga2", "space_group": "P6/mmm", "property": "relaxed structure and formation energy", "method": {"name": "r²SCAN", "program": "dft", "known_error": "On alloys and other crystals with few anions or none in our tests, it missed measured formation enthalpies by 0.05 eV per atom and volumes by 1.5% on average. Its competing phases and elements may have used any of our builds. Put on one zero, their energies agreed within 0.13 meV per atom in nine of ten, but about one magnetic run in fifty ended in another state."}, "notes": ["A learned potential took the relaxation's first steps, and DFT finished it. No distortion of lower symmetry was looked for, except any that an order of spins or orbitals brings, so the crystal may be unstable against one.", "The hull is built from a list of measured and predicted phases of these elements, in the same method. Most of those were relaxed by a learned potential and then loosely by DFT, which in a few left the potential's cell as it was.", "In our tests the cohesive energies of 22 transition metals missed by 0.4 eV per atom on average, and a compound carries its elements' errors in proportion.", "The states at the Fermi level are averaged over about 0.1 eV.", "The formation energy is relative to double hcp La, ferromagnetic fcc Ni and α-Ga."], "structure": {"cell": {"a": 5.34, "c": 3.783}, "sites": [["La", "1a", 0, 0, 0], ["Ni", "3g", 0.5, 0, 0.5], ["Ga", "2c", "1/3", "2/3", 0]], "relaxed_in": "r²SCAN", "before_relaxation": {"source": "a calculated one from the Open Quantum Materials Database", "space_group": "P6/mmm", "cell": {"a": 5.357, "c": 3.838}, "sites": [["La", "1a", 0, 0, 0], ["Ni", "3g", 0.5, 0, 0.5], ["Ga", "2c", "1/3", "2/3", 0]]}}, "values": {"formation_energy_eV_per_atom": -0.497, "energy_above_hull_meV_per_atom": 13, "cohesive_energy_eV_per_atom": 4.43, "band_gap_eV": 0.0, "states_at_fermi_level_per_eV_per_atom": 0.54, "unenhanced_sommerfeld_coefficient_mJ_per_K2_per_mol_of_atoms": 1.28, "density_g_per_cm3": 8.08, "volume_Å3_per_atom": 15.57, "magnetic_order": "none", "dimensions_of_bonding": 3, "is_polar": false, "nearest_neighbours_Å": {"Ni–Ga": 2.44, "La–Ga": 3.08}, "neighbours": {"La": "6 Ga at 3.08 Å, 12 Ni at 3.27 Å and 2 La at 3.78 Å", "Ni": "4 Ga at 2.44 Å, 4 Ni at 2.67 Å and 4 La at 3.27 Å [icosahedron]", "Ga": "6 Ni at 2.44 Å, 3 La at 3.08 Å and 3 Ga at 3.08 Å"}, "lowest_mixture_of_other_formulas": [{"formula": "LaNi2Ga3", "space_group": "Cmcm", "share_of_atoms": 0.5, "formation_energy_eV_per_atom": -0.612, "structure_is_by_analogy": true}, {"formula": "LaNi4Ga", "space_group": "Cmmm", "share_of_atoms": 0.5, "formation_energy_eV_per_atom": -0.408, "structure_is_by_analogy": true}], "energy_above_that_mixture_meV_per_atom": 13}, "notes_on_the_results": {"notes": ["Another structure of this formula, one built by analogy with a form of TbNi₃Ga₂, in space group P6/mmm too but with its atoms arranged differently, lies 6 meV per atom below the crystal. That structure has a formation energy of −0.503 eV per atom and 15.5 Å³ per atom, and is listed with 18 atoms in its primitive cell. On its own mesh of k-points, that structure's gap is zero in r²SCAN.", "The relaxed crystal is itself among the listed phases, one built by analogy with a form of LaPt₃Ga₂.", "No lower state came from starting with parallel or opposed spins."]}, "run_times": {"relaxation_and_ground_state": ["The learned potential PET-OMat, first guess at the structure, which DFT may not use (6 atoms): 8 s on 4 vCPUs (Intel Xeon).", "r²SCAN single point, 12 runs: from 8 s (6 atoms, 441 k-points, spin-polarised, light settings) to 48 s (12 atoms, 216 k-points, spin-polarised, light settings) on 4 vCPUs (Intel Xeon), summing to 3.1 min.", "r²SCAN single point, 2 runs (12 atoms, spin-polarised, light settings): 10 s (245 k-points) and 15 s (240 k-points) on 16 vCPUs (Intel Xeon).", "r²SCAN relaxation, 2 runs (6 atoms): 21 s (490 k-points, 6 steps) and 21 s (1,053 k-points, 4 steps) on 4 vCPUs (Intel Xeon).", "r²SCAN single point with band energies (6 atoms, 704 k-points, bands at 185 k-points): 17 s on 4 vCPUs (Intel Xeon).", "Together these used 24 vCPU-minutes."]}}